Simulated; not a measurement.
{"formula": "C6H6ClN5", "space_group": "P2_1", "property": "Bader charges", "method": {"name": "r²SCAN+rVV10, with Bader's analysis of the density", "program": "our DFT code", "known_error": "In our tests on over 100 crystals, our DFT code's and VASP's mean charges of an element differed by 0.01 e in the median, and by about 0.3 e at most, in perchlorates, where our DFT code's match a calculation with all the electrons."}, "notes": ["Sites are numbered by element in the order of the structure's list, and are given only where an element's atoms differ by 0.05 e or more.", "A Bader charge is not an oxidation state: in a salt it's usually smaller, and in an alloy it also counts how the atoms share the space.", "Our own script averages the atoms' charges, and gives any maximum of the density on a bond between two like atoms of a non-metal or metalloid to those atoms.", "The remaining notes are on the crystal's structure and ground state.", "In a crystal of molecules, the gap in r²SCAN+rVV10 was typically 35 to 45% narrower than by G₀W₀ in our tests."], "values": {"mean_charges_e": {"C": 0.36, "H": 0.28, "N": -0.62, "Cl": -0.75}, "charges_of_unlike_sites_e": {"C1": 0.03, "C2": 0.51, "C3": 1.08, "C4": 0.04, "C5": 0.04, "C6": 0.48, "H1": 0.16, "H2": 0.12, "H3": 0.54, "H4": 0.52, "H5": 0.18, "H6": 0.16, "N1": -0.09, "N2": -0.86, "N3": -0.11, "N4": -0.68, "N5": -1.36}, "mean_basin_volumes_Å3": {"C": 9.8, "H": 4.6, "N": 13.6, "Cl": 36.3}}, "structure": {"cell": {"a": 4.749, "b": 7.603, "c": 10.567, "beta": 90.74}, "sites": [["C", "2a", -0.0027, 0, 0.1811], ["C", "2a", 0.0682, 0.1639, 0.136], ["C", "2a", 0.0895, 0.7596, 0.3365], ["C", "2a", 0.1462, 0.9326, 0.2852], ["C", "2a", 0.3587, 0.0333, 0.3421], ["C", "2a", 0.4183, 0.1968, 0.2939], ["H", "2a", 0.0374, 0.723, 0.9448], ["H", "2a", 0.1703, 0.4277, 0.8663], ["H", "2a", 0.2676, 0.1545, 0.773], ["H", "2a", 0.3288, 0.3793, 0.1553], ["H", "2a", 0.4219, 0.7831, 0.6664], ["H", "2a", 0.4755, 0.9845, 0.4233], ["N", "2a", 0.0908, 0.0013, 0.6337], ["N", "2a", 0.1147, 0.1489, 0.7005], ["N", "2a", 0.1232, 0.5226, 0.4429], ["N", "2a", 0.2394, 0.6814, 0.4273], ["N", "2a", 0.274, 0.2564, 0.1927], ["Cl", "2a", 0.4534, 0.615, 0.0886]], "relaxed_in": "r²SCAN+rVV10", "starting_structure": "a measured one from the Crystallography Open Database"}, "ground_state": {"method": "r²SCAN+rVV10", "program": "our DFT code", "energy_above_hull_meV_per_atom": 275, "magnetic_order": "none"}, "run_times": {"this_property": ["Our DFT code, r²SCAN+rVV10 single point with Bader charges (36 atoms, 96 k-points): 17 s on 16 vCPUs (AMD EPYC)."]}}